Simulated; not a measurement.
{"formula": "CrVMo2O6", "space_group": "R3", "property": "relaxed structure and formation energy", "method": {"name": "r²SCAN+U (U = 1 eV on Cr, 1 eV on V and 2.7 eV on Mo)", "program": "our DFT code", "known_error": "On oxides and halides with a U in our tests, it missed measured formation enthalpies by 0.03 eV per atom and volumes by 1% on average. Its competing phases and elements may have used any of our builds. Put on one zero, their energies agreed within 0.13 meV per atom in nine of ten, but about one magnetic run in fifty ended in another state."}, "notes": ["A learned potential took the relaxation's first steps, and DFT finished it. No distortion of lower symmetry was looked for, except any that an order of spins or orbitals brings, so the crystal may be unstable against one.", "The hull is built from a list of measured and predicted phases of these elements, in the same method. Most of those were relaxed by a learned potential and then loosely by DFT, which in a few left the potential's cell as it was.", "The energies of the metals with a U, and of O₂, F₂ and Cl₂, each have a shift that is fitted to measured formation enthalpies.", "A label such as Mo1 counts that element's sites, in the structure's order.", "The formation energy is relative to Cr's fitted energy, V's fitted energy, Mo's fitted energy and O₂'s fitted energy.", "Our list of phases has no other structure of this formula, so none was compared.", "In r²SCAN+U, our DFT code puts Mo₂O₃, of which our lists have no measured sample, 0.2 eV per Mo below a mixture of Mo and MoO₂, with the metal at its fitted energy. VASP, whose U acts on other orbitals, puts it 0.1 eV above. So the energy of a reaction in which trivalent Mo changes its valence is unsure by a few tenths of an eV per Mo, which can bear on the energy above the hull. The U also works against Mo–Mo bonds, and removes the pairs of MoO₂'s measured structure.", "Its gap is called direct or indirect in the zone of the magnetic cell, which is twice as large as the crystal's primitive cell and folds its bands.", "The gap in r²SCAN+U may be too narrow, but a U on Mo or W can also open a gap in a crystal that is really a metal.", "r²SCAN+U can choose the wrong magnetic order, or give one to a crystal that really has none."], "caution": "Some of these results are doubtful; see the notes after them.", "structure": {"cell": {"a": 5.167, "c": 14.234}, "sites": [["Cr", "3a", 0, 0, 0], ["V", "3a", 0, 0, 0.4971], ["Mo", "3a", 0, 0, 0.1941], ["Mo", "3a", 0, 0, 0.6923], ["O", "9b", 0.0112, 0.3705, 0.2615], ["O", "9b", 0.0219, 0.7051, 0.0935]], "relaxed_in": "r²SCAN+U (U = 1 eV on Cr, 1 eV on V and 2.7 eV on Mo)", "before_relaxation": {"source": "a calculated one from the Alexandria database", "space_group": "R3", "cell": {"a": 5.325, "c": 14.266}, "sites": [["Cr", "3a", 0, 0, 0], ["V", "3a", 0, 0, 0.4986], ["Mo", "3a", 0, 0, 0.2017], ["Mo", "3a", 0, 0, 0.7003], ["O", "9b", 0.0189, 0.3767, 0.2654], ["O", "9b", 0.0224, 0.7116, 0.0979]]}}, "values": {"formation_energy_eV_per_atom": -2.156, "energy_above_hull_meV_per_atom": 29, "band_gap_eV": 1.49, "gap_is_direct": false, "least_direct_gap_eV": 1.51, "density_g_per_cm3": 5.92, "volume_Å3_per_atom": 10.97, "magnetic_order": "antiferromagnetic", "kind_of_order_is_decided_in_this_method": false, "net_moment_μB_per_formula_unit": 0.0, "dimensions_of_bonding": 3, "is_polar": true, "nearest_neighbours_Å": {"Cr–O": 1.98, "V–O": 1.99, "Mo–O": 2.11}, "neighbours": {"Cr": "6 O (3 at 1.98 and 3 at 2.07 Å) [CrO₆ octahedron, angles 83 to 96°]", "V": "6 O (3 at 1.99 and 3 at 2.12 Å) [VO₆ octahedron, angles 82 to 97°]", "Mo1": "6 O (3 at 2.12 and 3 at 2.13 Å) [MoO₆ octahedron, angles 80 to 101°]", "Mo2": "6 O (3 at 2.11 and 3 at 2.12 Å) [MoO₆ octahedron, angles 82 to 101°]", "O1": "1 Cr at 1.98 Å, 2 Mo at 2.12 Å and 1 V at 2.12 Å", "O2": "1 V at 1.99 Å, 1 Cr at 2.07 Å and 2 Mo at 2.11 and 2.13 Å"}, "shortest_distances_of_other_pairs_Å": {"Cr–Mo": 2.76, "V–Mo": 2.78, "Cr–V": 3.79, "Mo–Mo": 3.8}, "lowest_mixture_of_other_formulas": [{"formula": "Mo2O3", "space_group": "R-3c", "share_of_atoms": 0.5, "formation_energy_eV_per_atom": -1.926, "structure_is_by_analogy": true}, {"formula": "Cr2O3", "space_group": "R-3c", "share_of_atoms": 0.25, "formation_energy_eV_per_atom": -2.375, "structure_is_from": "the Materials Project"}, {"formula": "V2O3", "space_group": "C2/c", "share_of_atoms": 0.25, "formation_energy_eV_per_atom": -2.517, "structure_is_from": "the Materials Project"}], "energy_above_that_mixture_meV_per_atom": 29}, "notes_on_the_results": {"notes": ["Through its 6 O, Cr shares a face with 1 Mo, edges with 3 Mo, and corners with 6 V and 3 Mo. Through its 6 O, V shares a face with 1 Mo, edges with 3 Mo, and corners with 6 Cr and 3 Mo. Through its 6 O, Mo1 shares a face with 1 Cr, edges with 3 V, and corners with 3 Cr and 6 Mo (Mo–O–Mo 127 to 129°). Through its 6 O, Mo2 shares a face with 1 V, edges with 3 Cr, and corners with 3 V and 6 Mo (Mo–O–Mo 127 to 129°).", "The magnetic order is undecided, since the lowest states are too close to rank with confidence.", "Occupations of the d shells' natural orbitals, out of 1 for each spin, with U = 1 eV on Cr and 2.7 eV on Mo and 1 eV on V: Cr, majority 0.98 × 2, 0.97, 0.32 × 2 and minority 0.23 × 2, 0.10, 0.09 × 2; V, majority 0.97 × 2, 0.23 × 2, 0.17 and minority 0.21 × 2, 0.12, 0.08 × 2; Mo1, majority 0.97 × 2, 0.96, 0.30 × 2 and minority 0.26 × 2, 0.12, 0.10 × 2; Mo2, majority 0.97 × 2, 0.91, 0.30 × 2 and minority 0.27 × 2, 0.13, 0.10 × 2.", "The electrons with a U may settle in several states, and this is the lowest that a search found in this cell."]}, "run_times": {"relaxation_and_ground_state": ["The learned potential PET-OMat, first guess at the structure, which DFT may not use (10 atoms): 10 s on 4 vCPUs (AMD EPYC).", "Our DFT code, r²SCAN+U single point, 24 runs: from 7 s (10 atoms, 98 k-points, light settings) to 32 s (10 atoms, 7×7×7 k-mesh, spin-polarised) on 4 vCPUs (AMD EPYC), summing to 6.0 min.", "Our DFT code, r²SCAN+U single point, 17 runs (20 atoms, spin-polarised): from 12 s (54 k-points, light settings) to 24 s (64 k-points, light settings) on 16 vCPUs (AMD EPYC), summing to 4.5 min.", "Our DFT code, r²SCAN+U search for the lowest filling of the orbitals, 2 runs (spin-polarised, light settings): 11 s (20 atoms, 16 k-points) and 41 s (10 atoms, 25 k-points) on 4 vCPUs (AMD EPYC).", "Our DFT code, r²SCAN+U relaxation, 3 runs (spin-polarised, 6 steps): from 9 s (10 atoms, 98 k-points) to 15 s (20 atoms, 49 k-points) on 16 vCPUs (AMD EPYC), summing to 37 s.", "Our DFT code, r²SCAN+U single point with band energies, 3 runs (20 atoms, 196 k-points, spin-polarised): from 20 s (bands at 30 k-points) to 23 s (bands at 38 k-points) on 16 vCPUs (AMD EPYC), summing to 66 s.", "Together these used 2.1 vCPU-hours."]}}